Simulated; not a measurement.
{"formula": "NbPd2Ag", "space_group": "P4/mmm", "property": "plasma frequency and Fermi velocity", "method": {"name": "r²SCAN", "program": "The DFT code and BoltzTraP2 26.3.1", "known_error": "In our tests on 28 metals, its plasma frequencies missed the measured ones by 13% in the median and were mostly too high, most of all in the magnets Fe and FeSn, at 1.7 and 2.6 times the measured."}, "notes": ["BoltzTraP2 interpolated the bands from 288 irreducible k-points. The sums over the Fermi surface are at 300 K, without spin–orbit coupling. The plasma frequency is Drude's, unscreened. All electrons are taken to have one mean free path λ, which isn't calculated. Correlations that make electrons heavier are left out."], "structure": {"cell": {"a": 2.86, "c": 7.898}, "sites": [["Nb", "1a", 0, 0, 0], ["Pd", "2h", 0.5, 0.5, 0.2421], ["Ag", "1b", 0, 0, 0.5]], "relaxed_in": "r²SCAN", "starting_structure": "a calculated one from the Alexandria database"}, "values": {"plasma_frequency_eV": 5.84, "rms_fermi_velocity_1e5_m_per_s": 6.09, "resistivity_times_mean_free_path_1e-16_ohm_m2": 9.58, "lowest_plasma_frequency_eV": 5.37, "highest_plasma_frequency_eV": 6.07, "resistivity_times_mean_free_path_along_best_axis_1e-16_ohm_m2": 8.65, "resistivity_times_mean_free_path_along_worst_axis_1e-16_ohm_m2": 12.2}, "ground_state": {"method": "r²SCAN", "program": "dft", "energy_above_hull_meV_per_atom": 86, "magnetic_order": "none"}, "notes_on_the_results": {"notes": ["The plasma frequency is 6.07 eV in the ab plane and 5.37 along c, with a root mean square of 5.84. On their own k-mesh, these sums have 0.57 states per eV and atom at the Fermi level.", "The resistivity times λ is 8.65 × 10⁻¹⁶ Ω m² in the ab plane and 12.2 along c, with a harmonic mean of 9.58."]}, "run_times": {"this_property": ["r²SCAN single point with band energies, 3 runs (4 atoms, 726 k-points): from 9 s (bands at 115 k-points) to 13 s (bands at 288 k-points) on 4 vCPUs (AMD EPYC), summing to 33 s.", "BoltzTraP2, band interpolation and Boltzmann transport, 2 runs (4 atoms, 5 bands): 14 s (115 irreducible k-points) and 16 s (288 irreducible k-points) on 4 vCPUs (Intel Xeon).", "Together these used 4.2 vCPU-minutes."]}}